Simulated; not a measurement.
{"formula": "Sr2Au5Al", "space_group": "I4mm", "property": "Mössbauer parameters", "of": {"nucleus": "197Au"}, "method": {"name": "r²SCAN", "program": "dft", "known_error": "Those of linear gold(I) were 11 to 38% too small, and those of square-planar gold(III) up to 1.9 mm/s off, most of all where the measured one is near zero."}, "notes": ["Spin–orbit coupling is left out, which can move the gradients at and beside Au. In our tests it moved some heavy elements' by next to nothing, and Bi's in Bi₂Se₃ by over half.", "Where the asymmetry is near 1, the signs and Vzz's axis say little.", "The line was fitted to shifts from −1.47 to +2.45 mm/s, so one outside that range may be further off."], "structure": {"cell": {"a": 6.474, "c": 9.521}, "sites": [["Sr", "4b", 0, 0.5, 0], ["Au", "2a", 0, 0, 0.0594], ["Au", "8c", 0.2287, 0.2287, 0.2541], ["Al", "2a", 0, 0, 0.7996]], "relaxed_in": "r²SCAN", "starting_structure": "a calculated one from the Alexandria database"}, "values": {"sites": {"Au1": {"isomer_shift_mm_per_s": null, "quadrupole_splitting_mm_per_s": -1.38, "Vzz_1e21_V_per_m2": -13.0, "asymmetry": 0, "Vzz_axis": "along c (towards a neighbouring Al)"}, "Au2": {"isomer_shift_mm_per_s": null, "quadrupole_splitting_mm_per_s": -2.54, "Vzz_1e21_V_per_m2": -21.6, "asymmetry": 0.82, "Vzz_axis": "towards a neighbouring Al"}}}, "ground_state": {"method": "r²SCAN", "program": "dft", "energy_above_hull_meV_per_atom": 83, "magnetic_order": "none"}, "notes_on_the_results": {"notes": ["The parameters are for atoms at rest. Velocities are for the γ ray of 77.3 keV. The splitting has the sign of eQVzz, for the ground level's tabulated quadrupole moment Q of +547 mb (Stone, IAEA, INDC(NDS)-0833, 2021). A site's number counts its element's sites in the structure's order.", "At Au1 the isomer shift comes out as +5.26 mm/s.", "At Au2 the isomer shift comes out as +5.62 mm/s.", "By Löwdin's projections in the DFT code, Au1's d orbitals hold 9.69 electrons, and dxy + dx²−y² − (dxz + dyz)/2 − dz² is +0.04, with z along the axis of Vzz; Au2's d orbitals hold 9.72 electrons, and dxy + dx²−y² − (dxz + dyz)/2 − dz² is +0.05, with z along the axis of Vzz. These counts move charge from anions to cations, so they compare only between sites with like neighbours, and to about 0.03 electron. A positive imbalance makes Vzz more positive, but uneven p orbitals, which aren't counted, often outweigh it.", "The isomer shift is against a source in Pt, from the density at the nucleus by a straight line that is fitted to the measured shifts of 12 sites. It misses those by nearly a fifth of their range, so the shift isn't given as a value."]}, "run_times": {"this_property": ["r²SCAN single point with electric field gradients (8 atoms, 2,025 k-points): 2.5 min on 4 vCPUs (Intel Xeon).", "r²SCAN single point with electric field gradients on a coarser k-mesh as a check (8 atoms, 10×10×10 k-mesh): 56 s on 4 vCPUs (Intel Xeon).", "r²SCAN single point (8 atoms, 432 k-points): 20 s on 4 vCPUs (AMD EPYC).", "Together these used 15 vCPU-minutes."]}}